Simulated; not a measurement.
{"step": "TiCl4* + AlH3* → AlH3Cl* + TiCl3*", "face": "Al₃Ti(110)", "about": "Part of a network of reactions for the thermal atomic layer deposition of Al3Ti on itself. The slab was cut from the crystal at rev-vdW-DF2's lattice (a = 3.833, c = 8.610 Å), and is 8.1 Å thick, with its lowest 57% of atoms held and Al outermost. In rev-vdW-DF2 it had the lowest surface energy of 23 endings of 9 low-index faces that aren't polar, each in its smallest cell, at chemical potentials midway between those of the film's equilibria with its two neighbouring solids. In rev-vdW-DF2's tests of this slab with Cl, CO and an adatom, a finer k-mesh than the energies' moved an energy of adsorption by up to 0.03 eV (1.9%), a wider cell (where the site was the same) by 0.007 eV (0.5%), and more held layers by 0.07 eV (4.5%), where the percentages are of those energies' mean size.", "method": "Plane-wave PAW DFT in our DFT code. rev-vdW-DF2 made the structures and vibrations, from starts that learned potentials proposed, and r²SCAN+rVV10, optB88-vdW and RPBE are single points on those structures. optB88-vdW is close kin to rev-vdW-DF2, so their agreement shows little, and RPBE has no dispersion, so it binds large fragments too weakly. A star marks what is adsorbed. Each fragment is alone in its cell on a clean face, where a film that grows is crowded and rough. Energies are electronic, with no zero-point energy unless they say so. The slab is Al66Ti18, with its lowest 48 atoms held, in a cell of 1.40 nm² by 25 Å, with a dipole correction. Its k-mesh is 2×2 shifted for structures and 3×3 shifted for energies, which are extrapolated from a Gaussian smearing of 0.2 eV. Each energy had a search for lower electronic states. rev-vdW-DF2's also tested for a magnet, and the other methods have spin only where it found one. Wavenumbers are with the slab held still, so by the reduced mass the stretch of a bond to one of its atoms is too low, by up to about half where that atom is much the lighter. Reactants and products are each at their lowest found, and apart, from runs that aren't among those timed here. For a metal complex that any cycle doses, a whole silane, H2, O2, O3 and N2O, that is only among the forms in which it lands from the gas. Atoms count as bonded within 1.22 times the sum of their covalent radii plus 0.1 Å, and hollows of different stacking aren't told apart.", "search": "The learned potential PET-MAD began 18 scans and 40 guesses with the bonds half made, and refined the lowest, which it also tried at 24 other places. Another learned potential climbed from 32 copies of the lowest tops. DFT tried 1 of the lowest paths, and a lower one may exist. Moves between sites and conformers are taken to be faster than the step. One calculator jumped between all these structures, which is the likely cause of any warning on its trajectory's energy.", "known_errors": ["Against 15 barriers of small molecules on Ru, Rh, Ir and NiAl, derived from measurements (three are those of functionals that match molecular beams, one of them RPBE), the mean absolute error was 0.41 eV (46% of the mean size) in rev-vdW-DF2, 0.50 (55%) in r²SCAN+rVV10, 0.35 (39%) in optB88-vdW and 0.16 (18%) in RPBE. On average rev-vdW-DF2 put the 7 from the gas 0.56 eV (77%) too low, the 5 splittings on the surface 0.29 eV (31%) too low and the 3 recombinations 0.28 eV (22%) too high. In rev-vdW-DF2, 29 differences between them of over 0.2 eV (0.87 on average) were 58% off, and 86% had the right sign. So rev-vdW-DF2 missed our pass mark (0.2 eV and 25%, with differences under 50% off and 85% right in sign). RPBE met it. Trends between faces are barely tested. No measured case had a halogen, a precursor or a large ligand, or was on Mo or a silicide.", "In all 26 whole reactions that were checked against tabulated enthalpies (of metal halides, carbonyls and RuO₄), all four methods put the way from the gaseous precursor to the film too far uphill, by a mean 1.6 to 1.9 eV a molecule (47% to 57% of the mean size). Their spread doesn't show this error, and how it's shared among the steps is unknown.", "A random 162 steps were searched again on PET-MAD alone, about three times as hard and from another seed. In rev-vdW-DF2 its top was over 0.1 eV lower (about 14% of a typical barrier) in 24, and that much higher in 11. Only 10 of the lower ones were converged saddles that lead to the products, and those were at most 0.5 eV lower.", "As a test of the program alone, VASP made r²SCAN+rVV10 single points on the same structures for 1099 steps of smaller fragments without spin. Its barriers differed from our DFT code's by a mean 0.004 eV (0.6% of their mean size), and by at most 0.03."], "outcome": "The top is a saddle that was converged on DFT's forces, with a negative curvature along its mode. DFT relaxations from its two sides gave the structures before and after it. Those could stop at 0.05 eV/Å, so either may be a shelf and no true minimum.", "top_above_the_reactants_eV": {"rev-vdW-DF2": 0.63, "r²SCAN+rVV10": 0.66, "optB88-vdW": 0.66, "RPBE": 0.67, "range": "0.04 eV, 6% of their mean size (0.03 eV without RPBE)"}, "reaction_energy_eV": {"rev-vdW-DF2": 0.26, "r²SCAN+rVV10": 0.12, "optB88-vdW": 0.29, "RPBE": 0.14, "range": "0.17 eV, 84% of their mean size (0.17 eV without RPBE)", "signs": "agree"}, "rates": {"about": "By transition-state theory, at kT/h over the highest in free energy of the top and the two sides, with no tunnelling, diffusion or count of equivalent paths. Where two fragments meet, a constant is per site, and is to be multiplied by both coverages. The adsorbate's atoms vibrate harmonically on a rigid slab, with imaginary modes and those under 50 cm⁻¹ raised to that, which understates the entropy of what is loosely bound.", "°C": [200, 300, 400], "forward": {"rev-vdW-DF2_zero_point_change_to_the_top_eV": -0.03, "rev-vdW-DF2_prefactor_over_the_top_at_300_°C_per_s": "3.3e+12", "log10_rate_constant_per_s": {"rev-vdW-DF2": [6.2, 7.3, 8.0], "r²SCAN+rVV10": [5.8, 7.0, 7.8], "optB88-vdW": [5.8, 7.0, 7.8], "RPBE": [5.7, 6.9, 7.7], "range": [0.5, 0.4, 0.3], "range_without_RPBE": [0.4, 0.3, 0.2]}}, "backward": {"rev-vdW-DF2_zero_point_change_to_the_top_eV": -0.01, "rev-vdW-DF2_prefactor_over_the_top_at_300_°C_per_s": "4.3e+11", "log10_rate_constant_per_s": {"rev-vdW-DF2": [7.8, 8.4, 8.9], "r²SCAN+rVV10": [6.0, 6.9, 7.6], "optB88-vdW": [7.8, 8.5, 8.9], "RPBE": [6.1, 7.1, 7.7], "range": [1.8, 1.6, 1.3], "range_without_RPBE": [1.8, 1.6, 1.3]}}}, "in_rev-vdW-DF2": {"apart": {"TiCl4*": "Ti to 4 Al and 1 Ti; Cl to 1 Al (×4)", "AlH3*": "Al to 2 Al and 1 Ti; H to 1 Al (×2)", "AlH3Cl*": "Al to 2 Al and 1 Ti; H to 1 Al (×2); H to 1 Al and 1 Ti", "TiCl3*": "Ti to 4 Al and 1 Ti; Cl to 1 Al (×3)"}, "along_the_path": {"before": {"eV_against_the_top_on_the_structures_mesh": -0.55, "parting_Ti1–Cl3_Å": 2.4, "forming_Cl3–Al6_Å": 3.34, "bonded": "Ti to 4 Al and 1 Ti; Cl to 1 Al (×4); Al to 4 Al and 1 Ti; H to 1 Al (×2)"}, "top": {"eV_against_the_top_on_the_structures_mesh": 0.0, "parting_Ti1–Cl3_Å": 3.16, "forming_Cl3–Al6_Å": 2.49, "bonded": "Ti to 4 Al and 1 Ti; Cl to 1 Al (×4); Al to 4 Al and 1 Ti; H to 1 Al (×3)"}, "after": {"eV_against_the_top_on_the_structures_mesh": -0.03, "parting_Ti1–Cl3_Å": 3.63, "forming_Cl3–Al6_Å": 2.3, "bonded": "Ti to 4 Al and 1 Ti; Cl to 1 Al (×4); Al to 4 Al and 1 Ti; H to 1 Al (×3)"}}, "at_the_top": {"bonds_to_the_slab_Å": {"Ti1–Ti(s)": [2.7], "Ti1–Al(s)": [2.93, 2.94, 2.99, 3.06], "Cl2–Al(s)": [2.54], "Cl3–Al(s)": [2.42], "Cl4–Al(s)": [2.35], "Cl5–Al(s)": [2.38], "Al6–Al(s)": [2.68, 2.72, 2.74, 2.9], "Al6–Ti(s)": [2.71], "H7–Al(s)": [1.81], "H8–Al(s)": [1.8], "H9–Al(s)": [1.79]}, "own_bonds_Å": {"Ti1–Cl2": 2.33, "Ti1–Cl4": 2.42, "Ti1–Cl5": 2.39, "Cl3–Al6": 2.49, "Al6–H7": 1.76, "Al6–H8": 1.81, "Al6–H9": 1.8}, "bader_charge_e": -2.85, "bader_charges_e": {"Ti1": 1.19, "Cl2": -0.71, "Cl3": -0.84, "Cl4": -0.75, "Cl5": -0.74, "Al6": 1.44, "H7": -0.82, "H8": -0.81, "H9": -0.81}, "work_function_eV": {"clean": 4.3, "with_it": 4.65}, "d_band_centre_of_the_bonded_atoms_when_clean_eV": 1.23, "largest_move_of_a_slab_atom_Å": 0.19, "wavenumbers_cm-1": "79i 54 73 78 98 124 133 142 159 167 176 189 215 240 263 278 287 350 540 647 724 825 977 1106 1164 1200 1223", "structure_Å": "Ti1 0.00 0.00 1.51; Cl2 -1.86 -1.12 2.36; Cl3 -1.51 2.63 2.38; Cl4 1.43 -1.75 2.38; Cl5 1.58 1.60 2.34; Al6 -2.94 4.35 1.29; H7 -4.09 5.62 1.73; H8 -1.70 5.58 1.77; H9 -4.18 3.10 1.68; Ti(s) -0.08 0.00 -1.19; Al(s) -1.50 -2.14 0.07; Al(s) 1.32 2.18 0.04; Al(s) 1.29 -2.21 0.08; Al(s) -1.46 2.23 0.00; Ti(s) -2.80 4.28 -1.41; Al(s) -1.43 6.33 0.15; Al(s) -4.20 2.26 0.10; Al(s) -4.22 6.38 0.09"}}, "doubts": ["Some of these results are doubtful; see the notes after them."], "notes_on_the_results": {"doubts": ["TiCl3* has a moment in r²SCAN+rVV10 that differs from rev-vdW-DF2's by over 2 μB, so that energy may include the slab's own magnetism."]}, "run_times": ["a search for a fragment's poses with the learned potential PET-MAD (89 atoms): 658 s on 16 vCPUs (AMD EPYC).", "a search for a step's saddles with the learned potential PET-MAD (93 atoms): 787 s on 16 vCPUs (Intel Xeon).", "rev-vdW-DF2 search for a saddle and its ends in our DFT code, with the learned potential PET-MAD choosing the steps (93 atoms): 549 s on 16 vCPUs (AMD EPYC).", "rev-vdW-DF2 relaxation of a slab in our DFT code (84 atoms): 22 s on 16 vCPUs (AMD EPYC).", "rev-vdW-DF2 single point on a slab in our DFT code, with a search for lower electronic states, 3 runs (84 to 93 atoms): 16 to 371 s each on 16 vCPUs (AMD EPYC, Intel Xeon).", "r²SCAN+rVV10 single point on a slab in our DFT code, with a search for lower electronic states, 2 runs (84 to 93 atoms): 87 to 108 s each on 16 vCPUs (AMD EPYC).", "optB88-vdW single point on a slab in our DFT code, with a search for lower electronic states, 2 runs (84 to 93 atoms): 23 to 36 s each on 16 vCPUs (AMD EPYC).", "RPBE single point on a slab in our DFT code, with a search for lower electronic states, 2 runs (84 to 93 atoms): 21 to 30 s each on 16 vCPUs (AMD EPYC).", "searches for saddles and their ends with a learned potential, and not DFT (93 atoms): 34 s on one shared H100.", "rev-vdW-DF2 force constants of an adsorbate by finite differences in our DFT code, 2 runs (93 atoms): 488 to 3,939 s each on 16 vCPUs (AMD EPYC, Intel Xeon)."]}